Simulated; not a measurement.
{"formula": "Na2PtO2", "space_group": "Immm", "property": "elastic stiffness", "method": {"name": "r²SCAN, from the stresses under strains of about 1% with the atoms relaxed, at 0 K", "program": "dft", "known_error": "In our tests of r²SCAN on semiconductors and insulators without moments, the bulk modulus was typically 6% from the measured one (167 crystals), and the shear modulus 4%, mostly too high (57)."}, "notes": ["The constants are the independent ones, in Voigt's notation, with x along a and y in the plane of a and b.", "The first three moduli are a polycrystal's, as Hill's means of Reuss's and Voigt's bounds, and they give the sound speeds and the Debye temperature. The hydrostatic bulk modulus is a single crystal's, in the limit of zero pressure. The minimum conductivity is Cahill's estimate of what vibrations alone would carry in the same solid fully disordered, at high temperature, and isn't the crystal's.", "An elastically stable crystal can still have unstable vibrations.", "The values leave out spin–orbit coupling.", "The remaining notes are on the crystal's structure and ground state.", "In our tests on compounds of Rh, Ir, Pd, Pt or Au with oxygen or a halogen, the gap in r²SCAN was typically 30 to 50% narrower than HSE06's, which may itself be too wide."], "caution": "Some of these results are doubtful; see the notes after them.", "structure": {"cell": {"a": 3.138, "b": 4.571, "c": 9.428}, "sites": [["Na", "4i", 0, 0, 0.3237], ["Pt", "2a", 0, 0, 0], ["O", "4j", 0.5, 0, 0.1401]], "relaxed_in": "r²SCAN", "starting_structure": "a measured one from the Crystallography Open Database"}, "values": {"bulk_modulus_GPa": 78.9, "shear_modulus_GPa": 31.2, "young_modulus_GPa": 82.6, "poisson_ratio": 0.33, "elastically_stable": true, "elastic_constants_GPa": {"C11": 246, "C12": 25.2, "C13": 57.5, "C22": 140, "C23": 33.5, "C33": 123, "C44": 10.7, "C55": 39.2, "C66": 15.9}, "density_g_per_cm3": 6.71, "hydrostatic_bulk_modulus_GPa": 75.5, "bulk_modulus_bounds_GPa": [75.5, 82.3], "shear_modulus_bounds_GPa": [23.0, 39.3], "universal_anisotropy_index": 3.6, "bulk_over_shear_modulus": 2.53, "young_moduli_along_x_y_z_GPa": [219, 130, 104], "linear_compressibilities_along_x_y_z_per_TPa": [2.19, 5.41, 5.66], "longitudinal_sound_speed_km_per_s": 4.24, "transverse_sound_speed_km_per_s": 2.16, "mean_sound_speed_km_per_s": 2.42, "debye_temperature_K": 302, "minimum_lattice_thermal_conductivity_W_per_m_K": 0.84}, "ground_state": {"method": "r²SCAN", "program": "dft", "energy_above_hull_meV_per_atom": 0, "magnetic_order": "none"}, "notes_on_the_results": {"notes": ["The crystal is so anisotropic that its polycrystal's shear modulus, and what follows from that, is only a rough guide."]}, "run_times": {"this_property": ["r²SCAN relaxation in a fixed cell for the elastic constants, 7 runs (5 atoms, 243 k-points): from 8 s (1 step) to 13 s (4 steps) on 4 vCPUs (AMD EPYC), summing to 73 s."]}}